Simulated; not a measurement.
{"formula": "RuAsTe", "space_group": "P2_1/c", "property": "point defect", "of": {"defect": "Se on Te's site"}, "method": {"name": "HSE06 supercell at one k-point, with the atoms held where r²SCAN left them after a search in PBEsol, and corrected for its size", "program": "VASP 6.6.1, with our DFT code for the band gap and the permittivities, and pydefect 0.10.1 for the correction"}, "notes": ["Charges from +2 to −2 were calculated, in a supercell of 48 atoms whose images lie 9.5 Å apart. There, at one mean-value k-point, away from Γ, VASP relaxed 15 defect structures with PBEsol, and then, with r²SCAN, the best at each charge that the defect held. A relaxation stops, often at its first step in the second functional, once it is predicted to gain under 4 meV more in the first or 8 meV in the second, and that gain is counted. One that runs out of steps may have up to 50 meV left. The size correction (after Kumagai and Oba) uses a static permittivity of 23 to 28 by axis.", "An electron that might trap itself beside it wasn't sought. Only the nearest neighbours are listed, so longer bonds may be left out."], "caution": "The crystal's structure or ground state is in some doubt; see the notes after the results.", "values": {"host_band_gap_eV": 1.64, "stable_charges": [0], "transition_levels": []}, "structure": {"cell": {"a": 6.396, "b": 6.327, "c": 6.439, "beta": 113.39}, "sites": [["Ru", "4e", 0.215, 0.009, 0.2056], ["As", "4e", 0.1462, 0.1436, 0.8309], ["Te", "4e", 0.344, 0.6247, 0.134]], "relaxed_in": "r²SCAN", "starting_structure": "a calculated one from the Materials Project"}, "ground_state": {"method": "r²SCAN", "program": "our DFT code", "energy_above_hull_meV_per_atom": 0, "magnetic_order": "none"}, "notes_on_the_results": {"notes": ["VASP then ran HSE06 on one of the defect's structures and on the perfect cell, with the atoms held. Those are the states that were stable in r²SCAN or might become so, and the hybrid hasn't tested any other charge. The valence-band top is the perfect cell's highest level, moved by r²SCAN's step from its k-point to the true top, and the gap of 1.6 eV is HSE06's by our DFT code. These values leave out spin–orbit coupling, which narrows the ground state's gap by 0.04 eV.", "The defect is neutral at every Fermi level, with no level found in the gap. No positive state was found to be stable in the gap. No negative state was found to be stable in the gap.", "Counting from the valence-band top, the study from r²SCAN's energies, in the same gap, has no level in the gap.", "At a charge of 0, it has 3 Ru at 2.64 Å and 1 As at 2.65 Å, where Te had 3 Ru at 2.67 to 2.69 Å and 1 As at 2.71 Å.", "The remaining notes are on the crystal's structure and ground state.", "Without spin–orbit coupling, a narrow gap in r²SCAN of a compound of Sb, Te, Hg or Tl can be too wide as well as too narrow."], "on_the_method": {"known_error": "This sort of defect wasn't checked systematically, but donors' levels deeper than 0.1 eV were 0.3 eV from measured ones on average, and anion vacancies' 0.5 eV."}}, "run_times": {"this_property": ["Our DFT code, r²SCAN single point (12 atoms, 40 k-points): 11 s on 4 vCPUs (Intel Xeon 6975P-C).", "Our DFT code, HSE06 single point with band energies (12 atoms, 72 k-points, bands at 6 k-points): 6.1 min on 16 vCPUs (Intel Xeon).", "Our DFT code, r²SCAN single point with band energies (12 atoms, 80 k-points, bands at 4 k-points): 11 s on 4 vCPUs (Intel Xeon).", "Our DFT code, r²SCAN DFPT Γ-point phonons, permittivity and Born charges with their ground state (12 atoms, 96 k-points, further k-points of its own for the field's response): 6 s on one H100 GPU.", "pydefect, finite-size charge corrections, 12 runs: 2 to 4 s each on 4 vCPUs, summing to 30 s.", "Its runs, timed or not, include those on the perfect crystal, and the semilocal search for the defect's structures."]}}